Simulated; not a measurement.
{"formula": "Y5Cu3", "space_group": "P4/mmm", "property": "electric field gradients and quadrupole couplings", "method": {"name": "r²SCAN", "program": "dft", "known_error": "In our tests on 74 crystals, 83 quadrupole couplings of various elements lay typically 10% from the measured ones, and within 25% four times in five, though small ones can be far off."}, "notes": ["The gradients are for atoms at rest. Vzz is the tensor's principal value of largest size. A coupling is the size of eQVzz/h, for the isotope's tabulated quadrupole moment Q (Stone, IAEA, INDC(NDS)-0833, 2021). A site's number counts its element's sites in the structure's order."], "caution": "Some of these results are doubtful; see the notes after them.", "values": {"sites": {"Y1": {"Vzz_1e21_V_per_m2": 1.06, "asymmetry": 0.0}, "Y2": {"Vzz_1e21_V_per_m2": -2.45, "asymmetry": 0.0}, "Y3": {"Vzz_1e21_V_per_m2": -2.21, "asymmetry": 0.0}, "Cu1": {"Vzz_1e21_V_per_m2": 0.55, "asymmetry": 0.0, "Vzz_axis": "along c", "isotope": "63Cu", "quadrupole_coupling_size_MHz": 2.94, "highest_NQR_line_MHz": 1.47}, "Cu2": {"Vzz_1e21_V_per_m2": 0.05, "asymmetry": 0.0, "Vzz_axis": "along c", "isotope": "63Cu", "quadrupole_coupling_size_MHz": 0.281, "highest_NQR_line_MHz": 0.141}}}, "structure": {"cell": {"a": 3.475, "c": 16.015}, "sites": [["Y", "1a", 0, 0, 0], ["Y", "2g", 0, 0, 0.213], ["Y", "2h", 0.5, 0.5, 0.3948], ["Cu", "1b", 0, 0, 0.5], ["Cu", "2h", 0.5, 0.5, 0.1086]], "relaxed_in": "r²SCAN", "starting_structure": "a calculated one from the Alexandria database"}, "ground_state": {"method": "r²SCAN", "program": "dft", "energy_above_hull_meV_per_atom": 39, "magnetic_order": "none"}, "notes_on_the_results": {"notes": ["At Cu2, a coarser mesh of k-points changes the gradient by 60%.", "By Löwdin's projections, Cu1's d orbitals hold 9.70 electrons, and dxy + dx²−y² − (dxz + dyz)/2 − dz² is −0.01, with z along the axis of Vzz; Cu2's d orbitals hold 9.70 electrons, and dxy + dx²−y² − (dxz + dyz)/2 − dz² is 0.00, with z along the axis of Vzz. These counts move charge from anions to cations, so they compare only between sites with like neighbours, and to about 0.03 electron. A positive imbalance makes Vzz more positive, but uneven p orbitals, which aren't counted, often outweigh it.", "At Y1, Y2 and Y3, a coarser mesh of k-points may change the gradient by up to a quarter, or by 0.04 × 10²¹ V/m² where it is small."]}, "run_times": {"this_property": ["r²SCAN single point with electric field gradients (8 atoms, 2,166 k-points): 14 s on 16 vCPUs (AMD EPYC).", "r²SCAN single point with electric field gradients (8 atoms, 972 k-points): 25 s on 4 vCPUs (AMD EPYC).", "r²SCAN single point (8 atoms, 484 k-points): 17 s on 4 vCPUs (AMD EPYC).", "Together these used 6.5 vCPU-minutes."]}}